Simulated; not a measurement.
{"formula": "NbMn4Rh", "space_group": "F-43m", "property": "electric field gradients and quadrupole couplings", "method": {"name": "r²SCAN", "program": "dft", "known_error": "In our tests on 74 crystals, none a known magnet or with a U, 83 quadrupole couplings lay typically 10% from the measured ones, but small ones can be far off, and in four salts with nearly degenerate d orbitals Fe's Mössbauer splittings were mostly 1.6 to 3 times too large."}, "notes": ["The gradients are for atoms at rest. Vzz is the tensor's principal value of largest size. A coupling is the size of eQVzz/h, for the isotope's tabulated quadrupole moment Q (Stone, IAEA, INDC(NDS)-0833, 2021).", "The gradients are those of the magnetic state, whose order, uneven filling of the orbitals or slight distortion can give a site a gradient or an asymmetry that the structure's symmetry forbids. Where it makes a site's atoms differ, the largest is given. An NQR line leaves out the hyperfine field of that order, which would split it.", "The remaining notes are on the crystal's structure and ground state.", "r²SCAN can give a metal moments that are too large, or that the real one lacks, and can choose the wrong order.", "r²SCAN's large moments on Mn made several metals' volumes over 5% too large in our tests."], "caution": "Some of these results are doubtful; see the notes after them.", "values": {"sites": {"Nb": {"Vzz_1e21_V_per_m2": -1.58, "asymmetry": 0.0, "isotope": "93Nb", "quadrupole_coupling_size_MHz": 12.2, "highest_NQR_line_MHz": 2.04}, "Mn": {"Vzz_1e21_V_per_m2": 1.45, "asymmetry": 0.5, "Vzz_axis": "along ⟨110⟩", "isotope": "55Mn", "quadrupole_coupling_size_MHz": 11.5, "highest_NQR_line_MHz": 3.31}, "Rh": {"Vzz_1e21_V_per_m2": 0.4, "asymmetry": 0.0}}}, "structure": {"cell": {"a": 6.956}, "sites": [["Nb", "4a", 0, 0, 0], ["Mn", "16e", 0.6236, 0.6236, 0.6236], ["Rh", "4c", 0.25, 0.25, 0.25]], "relaxed_in": "r²SCAN", "starting_structure": "a calculated one from the Alexandria database"}, "ground_state": {"method": "r²SCAN", "program": "dft", "energy_above_hull_meV_per_atom": 194, "magnetic_order": "antiferromagnetic"}, "notes_on_the_results": {"notes": ["By Löwdin's projections, Mn's d orbitals hold 5.74 electrons, and dxy + dx²−y² − (dxz + dyz)/2 − dz² is +0.07, with z along the axis of Vzz. These counts move charge from anions to cations, so they compare only between sites with like neighbours, and to about 0.03 electron. A positive imbalance makes Vzz more positive, but uneven p orbitals, which aren't counted, often outweigh it.", "At Nb and Rh, a coarser mesh of k-points may change the gradient by up to a quarter, or by 0.04 × 10²¹ V/m² where it is small.", "The remaining notes are on the crystal's structure and ground state.", "In its magnetic order, a distortion strains the crystal by up to 1.6% and shifts atoms by up to 0.05 Å, which is averaged out in the structure that is given."]}, "run_times": {"this_property": ["r²SCAN single point with electric field gradients, 2 runs (12 atoms, spin-polarised): 37 s (490 k-points) and 68 s (1,134 k-points) on 16 vCPUs (AMD EPYC).", "r²SCAN single point (12 atoms, 490 k-points, spin-polarised): 41 s on 16 vCPUs (AMD EPYC).", "Together these used 39 vCPU-minutes."]}}